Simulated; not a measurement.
{"formula": "Ac3Ni2AlO9", "space_group": "P-3m1", "property": "band gap", "method": {"name": "HSE06, without phonons or spin–orbit coupling", "program": "dft", "known_error": "In our tests HSE06 and r²SCAN disagreed on which magnets are half-metals, as on Co₂MnSi and Co₂FeSi, and we have no test of one spin's gap against measurement."}, "notes": ["HSE06 exaggerates a metal's splitting of the spins, and can make a half-metal of one that really has no such gap, or no moments.", "The calculation keeps the crystal's symmetry, so it could miss a gap that needs orbitals or charges to order, or atoms to pair.", "The remaining notes are on the crystal's structure and ground state.", "r²SCAN+U can choose the wrong magnetic order, or give one to a crystal that really has none."], "caution": "The crystal's structure or ground state is in some doubt; see the notes after the results.", "structure": {"cell": {"a": 5.507, "c": 6.735}, "sites": [["Ni", "2d", "1/3", "2/3", 0.3294], ["Al", "1a", 0, 0, 0], ["Ac", "1b", 0, 0, 0.5], ["Ac", "2d", "1/3", "2/3", 0.8333], ["O", "3f", 0.5, 0, 0.5], ["O", "6i", 0.1635, 0.8365, 0.1631]], "relaxed_in": "r²SCAN+U (U = 2.4 eV on Ni)", "starting_structure": "a calculated one from the Alexandria database"}, "values": {"band_gap_eV": 0.0, "gap_of_one_spin_eV": 3.76, "sizes_of_the_largest_moments_within_atomic_spheres_μB": {"Ni": 1.21, "O": 0.18}}, "ground_state": {"method": "r²SCAN+U", "program": "dft", "energy_above_hull_meV_per_atom": 16, "band_gap_eV": 0.0, "band_gap_with_spin_orbit_eV": 0.0, "magnetic_order": "ferromagnetic"}, "notes_on_the_results": {"notes": ["It is a half-metal in HSE06: the minority spin has a gap of 3.76 eV, with the Fermi level about 1.0 eV above the gap's lower edge.", "In r²SCAN+U it is a half-metal too.", "The remaining notes are on the crystal's structure and ground state.", "The Ni ions lie on a symmetry axis and, by a rough count from the net moment, may have their d level partly filled, and no run started from a Jahn–Teller distortion that alternates from ion to ion. So r²SCAN+U could have missed a gap that needs such a distortion, or an order of the orbitals or charges.", "The ground state's Fermi level lies about 1.3 eV below a gap of about 0.8 eV, with 2 holes between them for every 15 atoms.", "The crystal comes out as a metal with its U, which suits insulators: a U favours moments, and an order of charges or orbitals that would open a gap can be missed."]}, "run_times": {"this_property": ["HSE06 single point with band energies, 2 runs (15 atoms, 100 k-points, bands at 6 k-points, spin-polarised): 58 to 94 s each on 32 vCPUs.", "PBEsol+U single point, 6 runs (15 atoms, 18 k-points, spin-polarised): 12 to 20 s each on 4 vCPUs, summing to 1.7 min.", "PBEsol+U search for the lowest filling of the orbitals (15 atoms, 18 k-points, spin-polarised, light settings): 25 s on 4 vCPUs (Intel Xeon).", "Together these used 89 vCPU-minutes."]}}